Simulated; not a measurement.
{"formula": "DyErY2N4", "space_group": "P2/m", "property": "effective masses", "method": {"name": "r²SCAN without spin–orbit coupling or phonons, as the bare bands' conductivity masses, averaged over each edge's carriers at 300 K", "program": "Our DFT code and BoltzTraP2 26.3.1"}, "notes": ["A carrier's mass is the harmonic mean over directions.", "The distance to the next band is the least at one k-point, among the states within 0.1 eV of the edge.", "Real 4f levels, which are left out, can lie within the gap, and then take the place of a band edge.", "Coordinates of k are in the reciprocal axes of the conventional cell.", "The remaining notes are on the crystal's structure and ground state.", "Dy and Er are calculated as trivalent, with their 4f electrons held in the core, so those moments and levels are left out. Their PAW files are pslibrary's, regenerated with an added f projector that was set by agreement with VASP."], "caution": "Some of these results are doubtful; see the notes after them.", "structure": {"cell": {"a": 5.97, "b": 3.447, "c": 5.971, "beta": 109.47}, "sites": [["Dy", "1a", 0, 0, 0], ["Er", "1e", 0.5, 0.5, 0], ["Y", "1f", 0, 0.5, 0.5], ["Y", "1g", 0.5, 0, 0.5], ["N", "2m", 0.2521, 0, 0.7524], ["N", "2n", 0.2509, 0.5, 0.2486]], "relaxed_in": "r²SCAN", "starting_structure": "a calculated one from the Alexandria database"}, "values": {"electron_mass_mₑ": 0.21, "electron_masses_by_direction_mₑ": {"along b": 0.2, "along [10−1]": 0.21, "along [101]": 0.22}, "electron_density_of_states_mass_mₑ": 0.59, "effective_density_of_conduction_states_at_300_K_per_cm3": 1.1e+19, "conduction_bottom_at": "zone-boundary point k = (0.5, 0.5, −0.5)", "distance_to_the_next_conduction_band_eV": 0.0, "hole_mass_mₑ": 0.51, "hole_masses_by_direction_mₑ": {"along b": 0.5, "across that direction": 0.52}, "hole_density_of_states_mass_mₑ": 1.2, "effective_density_of_valence_states_at_300_K_per_cm3": 3.3e+19, "valence_top_at": "Γ", "distance_to_the_next_valence_band_eV": 0.0}, "ground_state": {"method": "r²SCAN", "program": "our DFT code", "energy_above_hull_meV_per_atom": 3, "magnetic_order_without_4f_moments": "none"}, "notes_on_the_results": {"notes": ["The conduction band comes within 0.02 eV of its bottom at Γ too.", "Two bands meet at the conduction bottom, to within 5 meV.", "Three bands meet at the valence top, to within 5 meV.", "The gap of these bands, 0.49 eV, is well under HSE06's, 1.00, so a light band's mass is probably too light.", "The remaining notes are on the crystal's structure and ground state.", "In r²SCAN, a gap as narrow as this crystal's is often half the real one, or less."], "on_the_method": {"known_error": "These bands' gap is far from HSE06's, which our tests don't cover, and a light band's mass can then be off by a factor of two or more."}}, "run_times": {"this_property": ["Our DFT code, r²SCAN single point with band energies (8 atoms, 210 k-points, bands at 126 k-points): 17 s on 4 vCPUs (Intel Xeon).", "Our DFT code, r²SCAN single point with band energies, 4 runs (8 atoms, 210 k-points): from 7 s (bands at 259 k-points) to 28 s (bands at 279 k-points) on 16 vCPUs (Intel Xeon), summing to 50 s.", "BoltzTraP2, band interpolation and Boltzmann transport (8 atoms, 7 bands, 632 irreducible k-points): 12 s on 4 vCPUs (AMD EPYC).", "Together these used 15 vCPU-minutes."]}}